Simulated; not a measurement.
{"formula": "CsSc(SeO3)2", "space_group": "Pnma", "property": "relaxed structure and ground state", "method": {"name": "optB88-vdW", "program": "VASP 6.6.1", "in_general": "The crystal is relaxed with density functional theory in VASP, a plane-wave PAW code, using optB88-vdW, a nonlocal van der Waals functional, with spin. DFT starts from a learned potential's guess (PET-MAD or PET-OMat) where that lies near the starting structure, and from the starting structure too where the guess goes far. A few collinear magnetic orders are tried wherever a moment survives, and the relaxation keeps the starting symmetry unless such an order lowers it. All this is at 0 K, for perfectly ordered crystals, without zero-point energy, spin–orbit coupling or a Hubbard U. VASP gives the energies, forces and stresses, and our own optimiser moves the atoms and the cell, with the stress corrected for the finite cutoff."}, "structure": {"cell": {"a": 17.544, "b": 5.67, "c": 6.886}, "sites": [["Cs", "4c", 0.1087, 0.25, 0.1352], ["Sc", "4c", 0.3714, 0.25, 0.162], ["Se", "4c", 0.0299, 0.25, 0.6131], ["Se", "4c", 0.2518, 0.25, 0.6116], ["O", "4c", 0.3207, 0.25, 0.4331], ["O", "4c", 0.4312, 0.25, 0.8874], ["O", "8d", 0.0494, 0.0113, 0.7625], ["O", "8d", 0.1967, 0.0141, 0.5379]], "relaxed_in": "optB88-vdW", "starting_structure": "a measured one from the Crystallography Open Database", "before_relaxation": {"space_group": "Pnma", "cell": {"a": 17.48, "b": 5.604, "c": 6.992}, "sites": [["Cs", "4c", 0.1062, 0.25, 0.1306], ["Sc", "4c", 0.3698, 0.25, 0.1471], ["Se", "4c", 0.0311, 0.25, 0.6101], ["Se", "4c", 0.2518, 0.25, 0.5848], ["O", "4c", 0.3151, 0.25, 0.407], ["O", "4c", 0.4344, 0.25, 0.8851], ["O", "8d", 0.0524, 0.0128, 0.7529], ["O", "8d", 0.1965, 0.0184, 0.5241]]}}, "values": {"volume_Å3_per_atom": 17.13, "density_g_per_cm3": 4.19, "formation_energy_eV_per_atom": -1.917, "band_gap_eV": 4.21, "least_direct_gap_eV": 4.21, "magnetic_order": "none"}, "measured": ["Measured at 298 K: a = 17.480 Å, b = 5.604 Å and c = 6.992 Å (Song and Ok, Inorganic Chemistry, 2015; COD 4342921). The relaxed volume is the same. In the measured cell, the relaxed fractional coordinates put every atom within 0.21 Å of its measured place. One Se atom's 3 nearest O in the measured crystal lie at a mean of 1.67 Å, and in the relaxed one the same atoms lie at a mean of 1.73 Å. Either the calculation or the measurement may be at fault, since published coordinates are often much less sure than the cell."], "notes_on_the_results": {"notes": ["Relaxed CsSc(SeO₃)₂: space group Pnma, 40 atoms in the primitive cell, 17.13 Å³ per atom, 4.19 g/cm³", "Neighbours: Cs has 12 O at 3.08 to 3.79 Å and 4 Se (1 at 3.57, 2 at 3.75 and 1 at 3.85 Å) [3 more Se at 4.12 to 4.13 Å]. Sc has 6 O at 2.07 to 2.16 Å [ScO₆ octahedron, angles 85 to 97°]. Se1 has 3 O at 1.73 Å and 1 Cs at 3.57 Å. Se2 has 3 O (1 at 1.72 and 2 at 1.73 Å) and 2 Cs at 3.75 Å. O1, O2 and O3 have 1 Se at 1.72 to 1.73 Å, 1 Sc at 2.07 to 2.16 Å (Se–O–Sc 118 to 161°) and 2 Cs at 3.08 to 3.40 Å. O4 has 1 Se at 1.73 Å, 1 Sc at 2.10 Å (Se–O–Sc 139°) and 2 Cs at 3.44 and 3.79 Å.", "Formation energy: −1.917 eV per atom, from bcc Cs (space group Im-3m), hcp Sc (space group P6_3/mmc), trigonal Se (space group P3_121) and O₂ molecules.", "Magnetism: no moments survive from a start with parallel spins.", "Band gap (optB88-vdW): 4.21 eV, direct, at Γ."]}, "run_times": {"this_calculation": ["The learned potential PET-MAD, first guess at the structure, which DFT may not use (40 atoms): 14 s on 4 vCPUs (AMD EPYC).", "VASP, optB88-vdW single point, 2 runs (40 atoms): 8.1 min (8 k-points, spin-polarised, light settings) and 8.6 min (40 k-points) on 32 vCPUs.", "The learned potential PET-OMat, finite-difference Hessian to precondition DFT's relaxation (40 atoms): 14 s on 4 vCPUs (AMD EPYC).", "VASP, optB88-vdW relaxation (40 atoms, 8 k-points, 4 steps): 22 min on 32 vCPUs (Intel Xeon).", "VASP, optB88-vdW single point with band energies (40 atoms, 16 k-points, bands at 72 k-points): 20 min on 32 vCPUs (AMD EPYC).", "Together these used 31 vCPU-hours."]}}